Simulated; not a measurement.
{"formula": "NaCaYCdF8", "space_group": "I-4m2", "property": "electric field gradients and quadrupole couplings", "method": {"name": "r²SCAN", "program": "dft", "known_error": "In our tests on 74 crystals, 83 quadrupole couplings of various elements lay typically 10% from the measured ones, and within 25% four times in five, though small ones can be far off."}, "notes": ["The gradients are for atoms at rest. Vzz is the tensor's principal value of largest size. A coupling is the size of eQVzz/h, for the isotope's tabulated quadrupole moment Q (Stone, IAEA, INDC(NDS)-0833, 2021).", "The remaining notes are on the crystal's structure and ground state.", "The gap of a halide in r²SCAN is typically 25 to 35% too narrow, by our tests."], "caution": "Some of these results are doubtful; see the notes after them.", "values": {"sites": {"Na": {"Vzz_1e21_V_per_m2": 0.11, "asymmetry": 0.0, "Vzz_axis": "along c", "isotope": "23Na", "quadrupole_coupling_size_MHz": 0.276, "highest_NQR_line_MHz": 0.138}, "Ca": {"Vzz_1e21_V_per_m2": 0.109, "asymmetry": 0.0, "isotope": "43Ca", "quadrupole_coupling_size_MHz": 0.108, "highest_NQR_line_MHz": 0.023}, "Y": {"Vzz_1e21_V_per_m2": -1.18, "asymmetry": 0.0}, "Cd": {"Vzz_1e21_V_per_m2": -0.047, "asymmetry": 0.0}, "F": {"Vzz_1e21_V_per_m2": 2.54, "asymmetry": 0.94}}}, "structure": {"cell": {"a": 5.413, "c": 10.769}, "sites": [["Na", "2a", 0, 0, 0], ["Ca", "2c", 0, 0.5, 0.25], ["Y", "2b", 0, 0, 0.5], ["Cd", "2d", 0, 0.5, 0.75], ["F", "16j", 0.2416, 0.2403, 0.3755]], "relaxed_in": "r²SCAN", "starting_structure": "a calculated one from the Materials Project"}, "ground_state": {"method": "r²SCAN", "program": "dft", "energy_above_hull_meV_per_atom": 16, "magnetic_order": "none"}, "notes_on_the_results": {"notes": ["Where the asymmetry is near 1, Vzz's sign and axis say little."]}, "run_times": {"this_property": ["r²SCAN single point with electric field gradients (12 atoms, 245 k-points): 10 s on 4 vCPUs (AMD EPYC)."]}}